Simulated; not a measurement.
{"fragment": "CH3CH2I", "formula": "C2H5I", "covered_by": "(CH3)3CN*, 5 in the cell, or 2.9 a nm²", "face": "Mo(110)", "about": "Part of a network of reactions for the thermal atomic layer deposition of Mo on itself. The slab was cut from the crystal at rev-vdW-DF2's lattice (a = 3.149 Å), and is 6.7 Å thick, with its lowest 50% of atoms held. In rev-vdW-DF2's tests of this slab with Cl, CO and an adatom, a finer k-mesh than the energies' moved an energy of adsorption by up to 0.03 eV (1.5%), a wider cell (where the site was the same) by 0.02 eV (0.8%), and more held layers by 0.02 eV (0.9%), where the percentages are of those energies' mean size. ", "method": "Plane-wave PAW DFT in our DFT code. rev-vdW-DF2 made the structures and vibrations, from starts that learned potentials proposed, and r²SCAN+rVV10, optB88-vdW and RPBE are single points on those structures. optB88-vdW is close kin to rev-vdW-DF2, so their agreement shows little. RPBE has no dispersion, so it binds large fragments too weakly, to the slab and to each other. A star marks what is adsorbed. Energies are electronic, with no zero-point energy unless they say so. PET-MAD ran with D3 dispersion. The slab is Mo100, with its lowest 50 atoms held, in a cell of 1.75 nm² by 25 Å, with a dipole correction. Its k-mesh is 2×2 shifted for structures and 3×3 for energies, which are extrapolated from a Gaussian smearing of 0.2 eV. Each energy had a search for lower electronic states. rev-vdW-DF2's also tested for a magnet, and the other methods have spin only where it found one. In a bond or a structure the slab's atoms are marked (s) and the layer's (l), and z is from the slab's highest atom under the layer alone. Atoms count as bonded within 1.22 times the sum of their covalent radii plus 0.1 Å, and hollows of different stacking aren't told apart. Wavenumbers are with the slab held still, so by the reduced mass the stretch of a bond to one of its atoms is too low, by up to about half where that atom is much the lighter. The layer is held still too, so the stretch of a heavy atom's bond to one of its light atoms can be several times too low. The layer's copies are spectators, and whatever the equation names is added to them. Every structure has that same count, which stay whole on the slab but are arranged anew, and its energy is taken against the layer alone, as its own search arranged it, which needn't be the lowest way. What is added can squeeze the spectators into the rest of a small cell, which can cost more than on a wide face at this coverage. Only a metal atom that is added, bare or in a complex, may bond to spectators, and not if one of its ligands is their like. Any other bond to one counts as another species, and so as another step. Whether such a layer would form, or last at a process's temperature, isn't tested here.", "the_layer_alone_in_rev-vdW-DF2": {"copies_by_their_bonds": {"N to 3 Mo": 5}}, "known_errors": ["Against 9 binding energies of H, O and small molecules on Ru, Rh and Ir, derived from measurements, the mean absolute error was 0.33 eV (29% of the mean size) in rev-vdW-DF2, 0.49 (43%) in r²SCAN+rVV10, 0.33 (29%) in optB88-vdW and 0.29 (25%) in RPBE. In rev-vdW-DF2, all of them were too strong. RPBE's error is mostly that of NH₃ and two alkanes, which it binds too weakly or not at all. In rev-vdW-DF2, 7 differences between them of over 0.2 eV (0.61 on average) were 25% off, and 100% had the right sign. So rev-vdW-DF2 missed our pass mark (0.2 eV and 25%, with differences under 50% off and 85% right in sign). Trends between faces are barely tested. No measured case had a halogen, a precursor or a large ligand, or was on Mo or a compound.", "That check is of clean faces. Among spectators only two values were checked, water's binding among O on Ru and CO's barrier to burning among O on Rh (with 0.44 of a layer, against the measured 0.5), and the mean absolute error was 0.18 eV (20% of the mean size) in rev-vdW-DF2, 0.33 (37%) in r²SCAN+rVV10, 0.18 (21%) in optB88-vdW and 0.27 (30%) in RPBE. These are too few for a pass.", "A lower arrangement may exist. A fragment that is no step's reactant has seldom had such a start.", "Of 161 random states and tops on covered faces, a search twice as long from another seed found one lower by over 0.1 eV for 29 (18%), by 1.12 eV at most, and only a higher one for 25. It found one for 1 of the 2 that had none.", "In 14 random cases with no spin in the narrower cells, VASP's r²SCAN+rVV10 gave the saddles' heights over their two ends within 0.008 eV of this program's on average (1.0% of their mean size), and 0.04 eV at worst."], "search": "The learned potential PET-MAD relaxed 56 starts, and then 32 changes to the lowest. Another learned potential relaxed the lowest again. DFT relaxed 5 of the proposed structures.", "reaction": "CH3CH2I(g) → CH3CH2I*", "its_energy_eV": {"covered": {"rev-vdW-DF2": -0.98, "r²SCAN+rVV10": -1.14, "optB88-vdW": -1.04, "RPBE": 0.44, "range": "1.58 eV, 176% of their mean size (0.16 eV without RPBE)", "signs": "differ, but only by RPBE's"}, "clean": {"rev-vdW-DF2": -1.41, "r²SCAN+rVV10": -1.55, "optB88-vdW": -1.41, "RPBE": -0.56}}, "rise_from_the_clean_face_eV": {"rev-vdW-DF2": 0.42, "r²SCAN+rVV10": 0.41, "optB88-vdW": 0.37, "RPBE": 0.99, "range": "0.62 eV, 113% of their mean size (0.05 eV without RPBE)", "signs": "agree"}, "in_rev-vdW-DF2": {"bonded": "I to 3 Mo", "bonded_on_the_clean_face": "I to 2 Mo", "bonds_to_the_slab_Å": {"I8–Mo(s)": [2.85, 2.89, 3.09]}, "own_bonds_Å": {"C1–H2": 1.11, "C1–H3": 1.1, "C1–H4": 1.1, "C1–C5": 1.5, "C5–H6": 1.09, "C5–H7": 1.09, "C5–I8": 2.44}, "bader_charge_e": -0.23, "bader_charges_e": {"C1": 0.04, "H2": 0.0, "H3": 0.01, "H4": -0.0, "C5": -0.13, "H6": 0.02, "H7": 0.02, "I8": -0.17}, "work_function_eV": {"the_layer_alone": 3.5, "with_it": 3.31}, "wavenumbers_cm-1": "50 60 72 92 102 127 164 209 273 628 850 879 1002 1060 1192 1352 1416 1431 1435 2895 2959 3007 3019 3091", "to_the_nearest_spectators_Å": ["H7–H(l) 2.28", "I8–H(l) 2.95", "I8–H(l) 2.99"], "structure_Å": "C1 0.00 0.00 5.16; H2 -0.60 0.02 6.09; H3 -0.05 1.00 4.72; H4 1.04 -0.19 5.46; C5 -0.52 -1.05 4.23; H6 -0.49 -2.08 4.61; H7 -1.47 -0.82 3.73; I8 0.98 -1.25 2.31; Mo(s) -0.23 -0.22 -0.05; Mo(s) 0.75 -2.86 -0.08; Mo(s) 2.60 -0.25 -0.12; H(l) -1.94 1.30 3.04; H(l) 3.45 -2.57 3.22; H(l) -0.51 -3.76 2.97"}, "notes": ["Some of the clean face's values are from a cell of another width."], "run_times": ["a search for a fragment's layers with the learned potential PET-MAD (226 atoms): 4,236 s on 16 vCPUs (AMD EPYC).", "anneals by molecular dynamics, and relaxations with a learned potential, and not DFT (170 atoms): 142 s on one shared H100.", "relaxations with a learned potential, and not DFT, 2 runs (170 to 178 atoms): 2 to 4 s each on one shared H100.", "rev-vdW-DF2 relaxation of a slab in our DFT code, 9 runs (170 to 178 atoms): 106 to 675 s each on 16 vCPUs (AMD EPYC, Intel Xeon).", "a run of our DFT code that needed more memory, 2 runs (170 to 178 atoms): 297 to 379 s each on 16 vCPUs (AMD EPYC).", "rev-vdW-DF2 single point on a slab in our DFT code, with a search for lower electronic states, 2 runs (170 to 178 atoms): 303 to 338 s each on 32 vCPUs (AMD EPYC, Intel Xeon).", "a search for a fragment's poses with the learned potential PET-MAD (108 atoms): 541 s on 16 vCPUs (AMD EPYC).", "a search for a fragment's poses among spectators with the learned potential PET-MAD (178 atoms): 696 s on 16 vCPUs (AMD EPYC).", "r²SCAN+rVV10 single point on a slab in our DFT code, with a search for lower electronic states, 2 runs (170 to 178 atoms): 329 to 345 s each on 16 vCPUs (AMD EPYC).", "optB88-vdW single point on a slab in our DFT code, with a search for lower electronic states, 2 runs (170 to 178 atoms): 108 to 130 s each on 16 vCPUs (AMD EPYC).", "RPBE single point on a slab in our DFT code, with a search for lower electronic states, 2 runs (170 to 178 atoms): 95 to 137 s each on 16 vCPUs (AMD EPYC).", "rev-vdW-DF2 single point on a slab in our DFT code, with a search for lower electronic states (170 atoms): 82 s on 16 vCPUs (AMD EPYC).", "rev-vdW-DF2 force constants of an adsorbate by finite differences in our DFT code, 2 runs (178 atoms): 1,415 to 2,872 s each on 16 vCPUs (Intel Xeon)."]}